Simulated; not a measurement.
{"series": "Knocking atoms off bare Al(110), then modified (added F: 4 in the cell, or 4.4 per nm²), along the normal", "what_changes": "the kicked atoms", "about": "These values are gathered from the members' own records, and the series may have further members that aren't given here. A pair of members is compared in the methods that have both. The methods disagree on it if two put it in opposite orders, each by more than any stated margin, and it's otherwise too close to tell if one is within that margin. Signs are counted likewise. A percentage is null where the mean size is within the margin. Agreement between methods doesn't show that they're right.", "quantities": [{"quantity": "the least kick that takes it off, in eV", "methods_and_checks": ["Molecular dynamics in r²SCAN in VASP, on few k-points, with each threshold found to within 3%. Where surfaces are compared, each has one site, chosen for its few bonds to the host, and beside a foreign atom if any is. It needn't be the easiest site. A group's atoms all get the same velocity, and the threshold for a recoil of just one of them could be quite different. A sample was searched again in other functionals. Three thresholds in r²SCAN were checked against electron-beam damage. A threshold's largest part is the energy to free an atom, which was checked by 24 elements' cohesive energies, without zero-point or spin–orbit terms. In r²SCAN those are a mean of 0.36 eV (6%) off, and the differences between elements 0.51 eV (25%), of which 94% have the right sign. The three thresholds meet the marks that were set beforehand, but those differences miss theirs, of 20%, so a comparison between elemental solids is rough."], "members": [{"member": "AlF₂ from atom 62, with 2 bonds to F", "r²SCAN": 8.89}, {"member": "F from atom 67, with 1 bond to Al", "r²SCAN": 8.34}]}, {"quantity": "the frozen removal energy, in eV", "methods_and_checks": ["In VASP, on few k-points. The energy to take the kicked atoms far away with every atom frozen, theirs and the slab's, as single points on the r²SCAN structure. The slab and the free atoms are each neutral, and each the lowest that a few starting spins led to. The other methods start from r²SCAN's electronic states, and only rVV10 has long-range dispersion. Nothing relaxes, so it's more than a desorption energy. It can't be measured."], "members": [{"member": "AlF₂ from atom 62, with 2 bonds to F", "r²SCAN": 4.45, "r²SCAN+rVV10": 4.6, "PBEsol": 4.21, "RPBE": 3.54}, {"member": "F from atom 67, with 1 bond to Al", "r²SCAN": 7.05, "r²SCAN+rVV10": 7.06, "PBEsol": 7.28, "RPBE": 6.77}], "agreement": {"margin": 0.1, "all methods": {"on_each_member's_sign": {"agree": 2, "disagree": 0}, "on_each_pair's_order": {"agree": 1, "disagree": 0}}, "r²SCAN+rVV10 against r²SCAN": {"on_each_member's_sign": {"agree": 2, "disagree": 0}, "on_each_pair's_order": {"agree": 1, "disagree": 0}, "mean_difference": 0.08, "mean_absolute_difference_as_percent_of_the_mean_size": 1.4, "mean_absolute_difference_in_changes_between_members_as_percent_of_their_mean_size": 5.4}, "PBEsol against r²SCAN": {"on_each_member's_sign": {"agree": 2, "disagree": 0}, "on_each_pair's_order": {"agree": 1, "disagree": 0}, "mean_difference": -0.005, "mean_absolute_difference_as_percent_of_the_mean_size": 4.1, "mean_absolute_difference_in_changes_between_members_as_percent_of_their_mean_size": 18.1}, "RPBE against r²SCAN": {"on_each_member's_sign": {"agree": 2, "disagree": 0}, "on_each_pair's_order": {"agree": 1, "disagree": 0}, "mean_difference": -0.595, "mean_absolute_difference_as_percent_of_the_mean_size": 10.3, "mean_absolute_difference_in_changes_between_members_as_percent_of_their_mean_size": 24.2}}}]}